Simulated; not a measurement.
{"formula": "Sr2Ge", "space_group": "Pnma", "property": "phonon spectrum", "method": {"name": "harmonic phonons by finite displacements in r²SCAN", "program": "The DFT code for the forces and phonopy 4.13 for the interpolation, with our own scripts for the force constants and sums", "known_error": "In our tests of r²SCAN on insulators without moments, the highest optical frequency at Γ, without any longitudinal shift, was typically 1.3% from the measured one (91 crystals) and the entropy at 298 K 1.2% (62), with nine in ten within about 6 and 4%, but one soft polar mode was 30% too low."}, "notes": ["The force constants are from frozen waves at 8 distinct wavevectors, on a superlattice that is at least 10 Å across.", "The LO–TO splitting is from Born charges and ε∞ found by perturbation theory with r²SCAN.", "The optical frequencies at Γ are without the shift of the longitudinal modes.", "The sums over the modes are given whether or not the crystal survives to each temperature, and leave out anharmonicity and thermal expansion.", "An instability between the calculated wavevectors could be missed, as could a weak one to a uniform strain.", "The Debye temperature is that of a Debye spectrum with the same mean frequency, and can lie far from the usual one, which rests on the sound waves.", "The dispersion's lines are in the reciprocal axes of the conventional cell, and run from Γ up to the wave that doubles the primitive cell. A point with * is interpolated, which is least sure for the lowest branches, and can make a real mode imaginary. At ζ = 0 the longitudinal modes have their shift for that direction.", "Wavevectors q are in the reciprocal axes of the conventional cell."], "structure": {"cell": {"a": 8.161, "b": 5.166, "c": 9.586}, "sites": [["Sr", "4c", 0.018, 0.25, 0.1737], ["Sr", "4c", 0.1502, 0.25, 0.5793], ["Ge", "4c", 0.2533, 0.25, 0.8994]], "relaxed_in": "r²SCAN", "starting_structure": "a measured one from the Crystallography Open Database"}, "values": {"has_imaginary_modes": false, "highest_frequency_cm-1": 170, "optical_frequencies_at_gamma_cm-1": [55, 57, 61, 63, 63, 76, 77, 79, 82, 90, 90, 91, 94, 103, 103, 104, 106, 109, 118, 120, 124, 126, 132, 133, 135, 137, 139, 142, 147, 148, 149, 151, 154], "highest_longitudinal_frequency_at_gamma_cm-1": 170, "frequencies_at_zone_boundary_cm-1": {"q = (0, 0, 1/2)": [32, 32, 35, 35, 56, 56, 74, 74, 77, 77, 81, 81, 82, 82, 95, 95, 100, 100, 107, 107, 113, 113, 122, 122, 128, 128, 133, 133, 138, 138, 146, 146, 149, 149, 168, 168], "q = (1/2, 0, 0)": [35, 35, 49, 49, 49, 49, 63, 63, 75, 75, 81, 81, 84, 84, 86, 86, 95, 95, 102, 102, 115, 115, 128, 128, 140, 140, 141, 141, 142, 142, 143, 143, 150, 150, 152, 152], "q = (1/2, 1/2, 0)": [39, 39, 39, 39, 69, 69, 69, 69, 76, 76, 76, 76, 87, 87, 87, 87, 105, 105, 105, 105, 125, 125, 125, 125, 128, 128, 128, 128, 143, 143, 143, 143, 153, 153, 153, 153], "q = (1/2, 1/2, 1/2)": [42, 42, 42, 42, 66, 66, 66, 66, 77, 77, 77, 77, 88, 88, 88, 88, 105, 105, 105, 105, 122, 122, 122, 122, 132, 132, 132, 132, 140, 140, 140, 140, 156, 156, 156, 156], "q = (1/2, 0, 1/2)": [43, 43, 51, 51, 55, 55, 58, 58, 73, 73, 78, 78, 89, 89, 98, 98, 99, 99, 102, 102, 107, 107, 115, 115, 133, 133, 134, 134, 140, 140, 142, 142, 156, 156, 163, 163], "q = (0, 1/2, 1/2)": [44, 44, 51, 51, 64, 64, 71, 71, 72, 72, 76, 76, 93, 93, 94, 94, 106, 106, 111, 111, 116, 116, 121, 121, 126, 126, 132, 132, 141, 141, 144, 144, 146, 146, 160, 160], "q = (0, 1/2, 0)": [45, 45, 57, 57, 59, 59, 63, 63, 72, 72, 80, 80, 93, 93, 100, 100, 105, 105, 109, 109, 114, 114, 124, 124, 129, 129, 131, 131, 141, 141, 148, 148, 149, 149, 152, 152]}, "dispersion_cm-1": {"(ζ, 0, 0)": {"ζ = 0": [0, 0, 0, 55, 57, 63, 63, 64, 76, 77, 79, 82, 90, 90, 91, 100, 103, 103, 104, 106, 109, 120, 124, 125, 132, 133, 135, 137, 139, 143, 147, 148, 148, 149, 154, 154], "ζ = 1/4*": [20, 26, 32, 50, 53, 57, 63, 69, 70, 76, 79, 81, 88, 89, 89, 94, 97, 99, 103, 105, 111, 119, 123, 130, 134, 134, 138, 139, 142, 143, 146, 147, 149, 149, 152, 154], "ζ = 1/2": [35, 35, 49, 49, 49, 49, 63, 63, 75, 75, 81, 81, 84, 84, 86, 86, 95, 95, 102, 102, 115, 115, 128, 128, 140, 140, 141, 141, 142, 142, 143, 143, 150, 150, 152, 152]}, "(0, ζ, 0)": {"ζ = 0": [0, 0, 0, 55, 57, 61, 63, 63, 76, 77, 79, 82, 90, 91, 94, 103, 103, 104, 106, 109, 111, 118, 120, 124, 126, 132, 133, 135, 137, 143, 147, 148, 149, 151, 154, 161], "ζ = 1/4*": [34, 39, 47, 53, 54, 58, 60, 65, 68, 79, 83, 86, 88, 93, 96, 101, 105, 107, 107, 108, 114, 119, 123, 123, 124, 127, 129, 131, 139, 144, 145, 148, 149, 151, 152, 160], "ζ = 1/2": [45, 45, 57, 57, 59, 59, 63, 63, 72, 72, 80, 80, 93, 93, 100, 100, 105, 105, 109, 109, 114, 114, 124, 124, 129, 129, 131, 131, 141, 141, 148, 148, 149, 149, 152, 152]}, "(0, 0, ζ)": {"ζ = 0": [0, 0, 0, 55, 60, 61, 63, 63, 76, 77, 79, 82, 90, 90, 91, 94, 103, 104, 106, 106, 109, 118, 124, 126, 128, 132, 133, 135, 137, 139, 143, 148, 149, 151, 154, 170], "ζ = 1/4*": [17, 17, 31, 46, 51, 61, 68, 71, 78, 79, 80, 81, 86, 89, 93, 95, 101, 103, 103, 108, 112, 113, 119, 126, 131, 131, 132, 137, 138, 140, 142, 144, 147, 150, 162, 170], "ζ = 1/2": [32, 32, 35, 35, 56, 56, 74, 74, 77, 77, 81, 81, 82, 82, 95, 95, 100, 100, 107, 107, 113, 113, 122, 122, 128, 128, 133, 133, 138, 138, 146, 146, 149, 149, 168, 168]}}, "density_of_states": {"bin_width_cm-1": 10, "percent_of_modes": [0, 0, 1, 3, 5, 6, 7, 8, 8, 7, 10, 7, 11, 8, 12, 7, 2]}, "mean_frequency_cm-1": 103, "mean_frequency_by_element_cm-1": {"Sr": 97, "Ge": 113}, "debye_temperature_of_the_mean_frequency_K": 197, "widest_gap_cm-1": 0, "zero_point_energy_meV_per_atom": 19.1, "vibrational_free_energy_meV_per_atom": {"50 K": 18, "100 K": 11, "200 K": -18, "298 K": -59, "600 K": -229, "1000 K": -514}, "vibrational_entropy_J_per_K_mol_atoms": {"50 K": 7.6, "100 K": 19.5, "200 K": 35.1, "298 K": 44.7, "600 K": 61.9, "1000 K": 74.6}, "isochoric_heat_capacity_J_per_K_mol_atoms": {"50 K": 13.0, "100 K": 20.6, "200 K": 23.7, "298 K": 24.4, "600 K": 24.8, "1000 K": 24.9}, "isochoric_specific_heat_at_298_K_J_per_g_K": 0.295, "mean_on_site_force_constant_N_per_m": {"Sr": 56, "Ge": 59}, "rms_displacement_along_one_axis_at_298_K_Å": {"Sr": 0.128, "Ge": 0.118}, "rms_displacement_along_one_axis_at_0_K_Å": {"Sr": 0.049, "Ge": 0.049}, "rms_displacement_by_axis_at_298_K_Å": {"Sr": {"a": 0.13, "b": 0.131, "c": 0.122}, "Ge": {"a": 0.124, "b": 0.117, "c": 0.113}}}, "ground_state": {"method": "r²SCAN", "program": "dft", "energy_above_hull_meV_per_atom": 0, "magnetic_order": "none"}, "notes_on_the_results": {"notes": ["The zone's boundary is listed only where a wave doubles the cell. The softest mode there has 72% of its kinetic energy on Sr and 28% on Ge, and moves the atoms mostly along b. Sr moves furthest.", "The spectrum has no gap wider than 6 cm⁻¹.", "The remaining notes are on the crystal's structure and ground state.", "At its size, the gap in r²SCAN is typically 20 to 40% too narrow, by our tests, and can be under half the real one."]}, "run_times": {"this_property": ["r²SCAN single point (12 atoms, 192 k-points): 31 s on 4 vCPUs (AMD EPYC).", "r²SCAN single point, 50 runs: from 23 s (12 atoms, 192 k-points) to 3.9 min (24 atoms, 96 k-points) on 16 vCPUs, summing to 56 min.", "r²SCAN DFPT permittivity and Born charges with their ground state (12 atoms, 108 k-points, further k-points of its own for the field's response): 83 s on 16 vCPUs (AMD EPYC).", "phonopy, phonon spectrum and thermal properties from given force constants (12 atoms): 2 s on 4 vCPUs (Intel Xeon).", "phonopy, phonon density of states from given force constants (12 atoms): 2 s on 4 vCPUs (Intel Xeon).", "phonopy, phonon dispersion from given force constants (12 atoms): 2 s on 4 vCPUs (Intel Xeon).", "Together these used 15 vCPU-hours."]}}